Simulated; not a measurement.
{"formula": "Y2Sc2Rh", "space_group": "C2/c", "property": "relaxed structure and formation energy", "method": {"name": "r²SCAN", "program": "dft", "known_error": "On alloys and other crystals with few anions or none in our tests, it missed measured formation enthalpies by 0.05 eV per atom and volumes by 1.5% on average. Its competing phases and elements may have used any of our builds. Put on one zero, their energies agreed within 0.13 meV per atom in nine of ten, but about one magnetic run in fifty ended in another state."}, "notes": ["A learned potential took the relaxation's first steps, and DFT finished it. No distortion of lower symmetry was looked for, except any that an order of spins or orbitals brings, so the crystal may be unstable against one.", "The hull is built from a list of measured and predicted phases of these elements, in the same method. Most of those were relaxed by a learned potential and then loosely by DFT, which in a few left the potential's cell as it was.", "In our tests the cohesive energies of 22 transition metals missed by 0.4 eV per atom on average, and a compound carries its elements' errors in proportion.", "The states at the Fermi level are averaged over about 0.1 eV.", "The formation energy is relative to hcp Y (ferromagnetic in r²SCAN, unlike the real metal; the moments lower that metal by about 40 meV per Y atom), hcp Sc (ferromagnetic in r²SCAN, unlike the real metal; the moments lower that metal by about 40 meV per Sc atom) and fcc Rh.", "Our list of phases has no other structure of this formula, so none was compared."], "caution": "Some of these results are doubtful; see the notes after them.", "structure": {"cell": {"a": 11.917, "b": 6.83, "c": 6.603, "beta": 107.52}, "sites": [["Y", "8f", 0.1463, 0.1004, 0.0874], ["Sc", "8f", 0.1157, 0.3886, 0.4824], ["Rh", "4e", 0, 0.6793, 0.25]], "relaxed_in": "r²SCAN", "before_relaxation": {"source": "a calculated one from the Alexandria database", "space_group": "C2/c", "cell": {"a": 11.899, "b": 6.66, "c": 6.684, "beta": 106.93}, "sites": [["Y", "8f", 0.1488, 0.0963, 0.1029], ["Sc", "8f", 0.1135, 0.3949, 0.4779], ["Rh", "4e", 0, 0.701, 0.25]]}}, "values": {"formation_energy_eV_per_atom": -0.363, "energy_above_hull_meV_per_atom": 79, "cohesive_energy_eV_per_atom": 4.71, "band_gap_eV": 0.0, "states_at_fermi_level_per_eV_per_atom": 0.96, "unenhanced_sommerfeld_coefficient_mJ_per_K2_per_mol_of_atoms": 2.26, "density_g_per_cm3": 4.8, "volume_Å3_per_atom": 25.63, "magnetic_order": "ferromagnetic", "kind_of_order_is_decided_in_this_method": true, "net_moment_μB_per_formula_unit": 0.97, "dimensions_of_bonding": 3, "is_polar": false, "nearest_neighbours_Å": {"Sc–Rh": 2.59, "Y–Rh": 2.82}, "neighbours": {"Y": "1 Rh at 2.82 Å, 6 Sc at 3.34 to 3.60 Å and 4 Y (2 at 3.58, 1 at 3.60 and 1 at 3.65 Å)", "Sc": "2 Rh at 2.59 and 2.63 Å (104° apart), 5 Sc at 3.22 to 3.67 Å and 6 Y at 3.34 to 3.60 Å", "Rh": "4 Sc (2 at 2.59 and 2 at 2.63 Å) and 2 Y at 2.82 Å"}, "lowest_mixture_of_other_formulas": [{"formula": "Sc11Rh4", "space_group": "Fm-3m", "share_of_atoms": 0.429, "formation_energy_eV_per_atom": -0.601, "structure_is_by_analogy": true}, {"formula": "Y", "share_of_atoms": 0.314}, {"formula": "YScRh", "space_group": "Pnma", "share_of_atoms": 0.257, "formation_energy_eV_per_atom": -0.72, "structure_is_by_analogy": true}], "energy_above_that_mixture_meV_per_atom": 79}, "notes_on_the_results": {"notes": ["DFT often gives a metal weak moments that the real one lacks, so this one's may not be real."]}, "run_times": {"relaxation_and_ground_state": ["The learned potential PET-MAD, first guess at the structure, which DFT may not use (10 atoms): 18 s on 4 vCPUs (AMD EPYC).", "r²SCAN single point, 2 runs (10 atoms): 12 s (135 k-points, light settings) and 33 s (48 k-points, spin-polarised) on 4 vCPUs (AMD EPYC).", "r²SCAN single point, 8 runs (10 atoms): from 11 s (135 k-points, spin-polarised, light settings) to 34 s (384 k-points, spin-polarised) on 16 vCPUs (AMD EPYC), summing to 2.6 min.", "r²SCAN relaxation, 2 runs (10 atoms, 6 steps): 16 s (144 k-points) and 39 s (180 k-points, spin-polarised) on 16 vCPUs (AMD EPYC).", "r²SCAN single point with band energies (10 atoms, 384 k-points, bands at 227 k-points, spin-polarised): 46 s on 16 vCPUs (AMD EPYC).", "Together these used 72 vCPU-minutes."]}}